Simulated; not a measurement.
{"formula": "TlCoTiS3", "space_group": "P2_1/m", "property": "effective masses", "method": {"name": "r²SCAN without spin–orbit coupling or phonons, as the bare bands' conductivity masses, averaged over each edge's carriers at 300 K", "program": "The DFT code and BoltzTraP2 26.3.1", "known_error": "We have no test on magnets, whose masses depend strongly on the functional."}, "notes": ["A carrier's mass is the harmonic mean over directions.", "The distance to the next band is the least at one k-point, among the states within 0.1 eV of the edge.", "The moments are held in their order, which a real crystal may have lost at 300 K. Another order, even of nearly the same energy, can halve or double a heavy mass.", "Coordinates of k are in the reciprocal axes of the conventional cell.", "The remaining notes are on the crystal's structure and ground state.", "A non-collinear magnetic order, of which none was calculated, may be lower.", "r²SCAN's large moments can open a gap in a chalcogenide or pnictide of Fe, Co or Ni that is really a metal, as FeSe is, though a real gap may also be over twice as wide.", "r²SCAN can choose the wrong magnetic order, or give one to a crystal that really has none."], "caution": "Some of these results are doubtful; see the notes after them.", "structure": {"cell": {"a": 7.868, "b": 3.532, "c": 9.889, "beta": 115.16}, "sites": [["Tl", "2e", 0.2946, 0.25, 0.2811], ["Co", "2e", 0.0687, 0.25, 0.6134], ["Ti", "2e", 0.7016, 0.25, 0.1637], ["S", "2e", 0.0906, 0.25, 0.8457], ["S", "2e", 0.5427, 0.25, 0.882], ["S", "2e", 0.7684, 0.25, 0.4236]], "relaxed_in": "r²SCAN", "starting_structure": "a calculated one from the Alexandria database"}, "values": {"electron_mass_mₑ": 1.9, "electron_masses_by_direction_mₑ": {"along b": 0.83, "at 20° from the normal to the ab plane": 2.8, "at 20° from a": 25}, "electron_density_of_states_mass_mₑ": 3.7, "effective_density_of_conduction_states_at_300_K_per_cm3": 1.8e+20, "conduction_bottom_at": "near k = (0.28, 0, 0.09)", "distance_to_the_next_conduction_band_of_its_spin_eV": 0.04, "hole_mass_mₑ": 2.7, "hole_masses_by_direction_mₑ": {"at 2° from the normal to the bc plane": 1.9, "along b": 2.3, "at 2° from c": 6.4}, "hole_density_of_states_mass_mₑ": 3.7, "effective_density_of_valence_states_at_300_K_per_cm3": 1.8e+20, "valence_top_at": "near k = (0.49, 0.06, −0.48)", "distance_to_the_next_valence_band_of_its_spin_eV": 0.2}, "ground_state": {"method": "r²SCAN", "program": "dft", "energy_above_hull_meV_per_atom": 0, "magnetic_order": "antiferromagnetic"}, "notes_on_the_results": {"notes": ["HSE06 puts the valence top at zone-boundary point k = (0.5, 0, −0.5), so the holes' masses may differ from these.", "The gap of these bands, 0.50 eV, is well under HSE06's, 1.04, but HSE06 can overstate the gaps of such compounds, so either may be the nearer.", "The real crystal may be a metal, without these band edges.", "The remaining notes are on the crystal's structure and ground state.", "The crystal's relaxation moved far from the starting structure."]}, "run_times": {"this_property": ["r²SCAN single point with band energies, 6 runs (12 atoms, 192 k-points, spin-polarised): from 14 s (bands at 2 k-points) to 84 s (bands at 320 k-points) on 16 vCPUs, summing to 5.0 min.", "BoltzTraP2, band interpolation and Boltzmann transport (12 atoms, 12 bands, 577 irreducible k-points): 7 s on 4 vCPUs (AMD EPYC).", "Together these used 80 vCPU-minutes."]}}